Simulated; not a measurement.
{"formula": "Sc2Ni21B6", "space_group": "Fm-3m", "property": "magnetic moments under pressure", "method": {"name": "r²SCAN, from cells of slightly less and more volume with the shape and atoms relaxed, at 0 K", "program": "dft", "known_error": "In our tests of r²SCAN on three strongly magnetic metals, the net moment's fall with pressure was within 12% of the measured one in two of them, but three times too small in YFe₂, and in 29 crystals whose d ln m/d ln V was 1 or more, another meta-GGA found no magnetic order in half, and typically differed by a factor of two in the rest."}, "caution": "The crystal's structure or ground state is in some doubt; see the notes after the results.", "structure": {"cell": {"a": 10.463}, "sites": [["Sc", "8c", 0.25, 0.25, 0.25], ["Ni", "4a", 0, 0, 0], ["Ni", "32f", 0.3854, 0.3854, 0.3854], ["Ni", "48h", 0, 0.1691, 0.1691], ["B", "24e", 0.2708, 0, 0]], "relaxed_in": "r²SCAN", "starting_structure": "a measured one from the Crystallography Open Database"}, "values": {"log_moment_slope_with_log_volume": 5.89, "hydrostatic_bulk_modulus_GPa": 230}, "ground_state": {"method": "r²SCAN", "program": "dft", "energy_above_hull_meV_per_atom": 0, "magnetic_order": "ferromagnetic"}, "notes_on_the_results": {"notes": ["With 2% less and more volume (steps of 0.02 in ln V), and the shape and atoms relaxed, in the same magnetic order, the pressure changes by +4.80 and −4.38 GPa, which is a bulk modulus of 230 GPa.", "The integral of the spin density's size, which is 0.05 μB per atom, changes by −11.77% when squeezed and by +11.77% when stretched, so d ln m/d ln V is 5.89. The net moment changes by −0.113 and +0.109 μB per formula unit.", "The remaining notes are on the crystal's structure and ground state.", "DFT often gives a metal weak moments that the real one lacks, so this one's may not be real."]}, "run_times": {"this_property": ["r²SCAN relaxation in a fixed cell, 3 runs (29 atoms, 7×7×7 k-mesh, spin-polarised, 3 steps): 51 to 78 s each on 16 vCPUs (AMD EPYC), summing to 3.3 min."]}}